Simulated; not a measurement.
{"formula": "Pb4Eu3BiO14", "space_group": "R-3m", "property": "electric field gradients and quadrupole couplings", "method": {"name": "r²SCAN", "program": "dft", "known_error": "In our tests on 74 crystals, none a known magnet or with a U, 83 quadrupole couplings lay typically 10% from the measured ones, but small ones can be far off, and in four salts with nearly degenerate d orbitals Fe's Mössbauer splittings were mostly 1.6 to 3 times too large."}, "notes": ["The gradients are for atoms at rest. Vzz is the tensor's principal value of largest size. A coupling is the size of eQVzz/h, for the isotope's tabulated quadrupole moment Q (Stone, IAEA, INDC(NDS)-0833, 2021, and for Bi arXiv:2503.19488). A site's number counts its element's sites in the structure's order. The gradients are calculated with harder PAW data than usual, which can change the gradients at elements other than Bi by about a tenth.", "Spin–orbit coupling is left out, which can move the gradients at and beside Pb, Eu and Bi. In our tests it moved some heavy elements' by next to nothing, and Bi's in Bi₂Se₃ by over half.", "The gradients are those of the magnetic state, whose order, uneven filling of the orbitals or slight distortion can give a site a gradient or an asymmetry that the structure's symmetry forbids. Where it makes a site's atoms differ, the largest is given. An NQR line leaves out the hyperfine field of that order, which would split it.", "The remaining notes are on the crystal's structure and ground state.", "r²SCAN puts Eu's filled 4f levels too high, which narrows the gap of a compound of divalent Eu or closes it, and its volume can be 5% too small. It also binds trivalent Eu too weakly, by about 0.6 eV for each Eu atom beyond its usual error, in our test against measurement.", "Beside the open 4f shell of trivalent Ce, Eu or Yb, the gap in r²SCAN usually opens at the 4f levels, and was 4 to 8 times too narrow in our tests on five oxides.", "r²SCAN can choose the wrong magnetic order, or give one to a crystal that really has none."], "caution": "The crystal's structure or ground state is in some doubt; see the notes after the results.", "structure": {"cell": {"a": 7.647, "c": 18.719}, "sites": [["Pb", "3a", 0, 0, 0], ["Pb", "9d", 0.5, 0, 0.5], ["Eu", "9e", 0.5, 0, 0], ["Bi", "3b", 0, 0, 0.5], ["O", "6c", 0, 0, 0.3729], ["O", "18h", 0.145, 0.855, 0.1983], ["O", "18h", 0.1461, 0.8539, 0.948]], "relaxed_in": "r²SCAN", "starting_structure": "a guess, made by putting other elements into another crystal's structure, and relaxing or resizing it with learned potentials"}, "values": {"sites": {"Pb1": {"Vzz_1e21_V_per_m2": 29.0, "asymmetry": 0.0}, "Pb2": {"Vzz_1e21_V_per_m2": 28.9, "asymmetry": 0.04}, "Eu": {"Vzz_1e21_V_per_m2": null}, "Bi": {"Vzz_1e21_V_per_m2": -17.3, "asymmetry": 0.0, "Vzz_axis": "along c (towards a neighbouring O)", "isotope": "209Bi", "quadrupole_coupling_size_MHz": 176, "highest_NQR_line_MHz": 29.4}, "O1": {"Vzz_1e21_V_per_m2": 2.36, "asymmetry": 0.0, "isotope": "17O", "quadrupole_coupling_size_MHz": 1.46, "highest_NQR_line_MHz": 0.438}, "O2": {"Vzz_1e21_V_per_m2": -6.91, "asymmetry": 0.25, "isotope": "17O", "quadrupole_coupling_size_MHz": 4.28, "highest_NQR_line_MHz": 1.27}, "O3": {"Vzz_1e21_V_per_m2": -7.15, "asymmetry": 0.34, "isotope": "17O", "quadrupole_coupling_size_MHz": 4.43, "highest_NQR_line_MHz": 1.3}}}, "ground_state": {"method": "r²SCAN", "program": "dft", "energy_above_hull_meV_per_atom": 3, "magnetic_order": "ferromagnetic", "kind_of_order_is_decided_in_this_method": false}, "notes_on_the_results": {"notes": ["In 10²¹ V/m², Vzz comes out as −7.76 (asymmetry 0.15) at Eu. That isn't given as a value, since the f shell isn't half full, and this calculation can't be relied on for which of its orbitals are filled.", "By Löwdin's projections, Bi's p orbital along the axis of Vzz holds 0.51 electrons, and the two across it 0.49 each on average. These counts move charge from anions to cations, so they compare only between sites with like neighbours, and to about 0.03 electron. In our tests an imbalance of under 0.2 electron followed the gradient poorly.", "The remaining notes are on the crystal's structure and ground state.", "Its Eu has a moment of about 6 μB, which marks it as trivalent, or nearly so. The real trivalent ion has no moment in its ground state, since its orbital moment, which is left out here, cancels its spin. r²SCAN also puts its one empty majority-spin 4f level at or just above the Fermi level, which closes any real gap or makes it far too narrow.", "The magnetic order is undecided, since the lowest states are too close to rank with confidence.", "The gap depends on the order: in r²SCAN and on the same k-points, another state, with opposed spins and no net moment, has a gap that is 0.21 eV wider."]}, "run_times": {"this_property": ["r²SCAN single point with electric field gradients (22 atoms, 128 k-points, spin-polarised, 800 eV cutoff): 91 s on 16 vCPUs (Intel Xeon).", "r²SCAN single point (22 atoms, 128 k-points, spin-polarised): 77 s on 16 vCPUs (Intel Xeon).", "Together these used 45 vCPU-minutes."]}}